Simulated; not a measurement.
{"formula": "Si2ON2", "space_group": "Cmc2_1", "property": "relaxed structure and ground state", "method": {"name": "vdW-DF-cx", "program": "VASP 6.6.1", "in_general": "The crystal is relaxed with density functional theory in VASP, a plane-wave PAW code, using vdW-DF-cx, a nonlocal van der Waals functional, with spin. DFT starts from a learned potential's guess (PET-MAD or PET-OMat) where that lies near the starting structure, and from the starting structure too where the guess goes far. A few collinear magnetic orders are tried wherever a moment survives, and the relaxation keeps the starting symmetry unless such an order lowers it. All this is at 0 K, for perfectly ordered crystals, without zero-point energy, spin–orbit coupling or a Hubbard U. VASP gives the energies, forces and stresses, and our own optimiser moves the atoms and the cell, with the stress corrected for the finite cutoff."}, "values": {"volume_Å3_per_atom": 11.93, "density_g_per_cm3": 2.79, "formation_energy_eV_per_atom": -1.713, "band_gap_eV": 5.09, "least_direct_gap_eV": 5.09, "magnetic_order": "none"}, "structure": {"cell": {"a": 8.924, "b": 5.497, "c": 4.864}, "sites": [["Si", "8b", 0.1755, 0.1531, 0], ["O", "4a", 0, 0.2236, 0.0593], ["N", "8b", 0.2142, 0.1254, 0.6529]], "relaxed_in": "vdW-DF-cx", "starting_structure": "a measured one from the Crystallography Open Database", "before_relaxation": {"space_group": "Cmc2_1", "cell": {"a": 8.872, "b": 5.492, "c": 4.849}, "sites": [["Si", "8b", 0.1768, 0.1511, 0], ["O", "4a", 0, 0.2127, 0.0515], ["N", "8b", 0.219, 0.1229, 0.6548]]}}, "measured": ["Measured at an unlisted temperature: a = 8.872 Å, b = 5.492 Å and c = 4.849 Å (Sjöberg et al., Acta Crystallographica C, 1991; COD 2000185). The relaxed volume is 1.0% larger. In the measured cell, the relaxed fractional coordinates put every atom within 0.07 Å of its measured place."], "notes_on_the_results": {"notes": ["Relaxed Si₂ON₂: space group Cmc2_1, 10 atoms in the primitive cell, 11.93 Å³ per atom, 2.79 g/cm³", "Neighbours: Si has 1 O at 1.64 Å and 3 N (2 at 1.73 and 1 at 1.74 Å) [SiON₃ tetrahedron]. O has 2 Si at 1.64 Å (146° apart). N has 3 Si (2 at 1.73 and 1 at 1.74 Å). The shortest Si–Si distance is 2.96 Å.", "Formation energy: −1.713 eV per atom, from Si (space group Fd-3m), O₂ molecules and N₂ molecules.", "Magnetism: no moments survive from a start with parallel spins.", "Band gap (vdW-DF-cx): 5.09 eV, direct, at Γ."]}, "run_times": {"this_calculation": ["VASP, vdW-DF-cx single point, 2 runs (10 atoms): 37 s (48 k-points, spin-polarised, light settings) and 2.0 min (180 k-points) on 16 vCPUs (AMD EPYC).", "The learned potential PET-OMat, finite-difference Hessian to precondition DFT's relaxation (10 atoms): 13 s on 4 vCPUs (AMD EPYC).", "VASP, vdW-DF-cx relaxation (10 atoms, 48 k-points, 5 steps): 1.8 min on 16 vCPUs (AMD EPYC).", "VASP, vdW-DF-cx single point with band energies (10 atoms, 72 k-points, bands at 104 k-points): 56 s on 16 vCPUs (AMD EPYC).", "Together these used 87 vCPU-minutes."]}}